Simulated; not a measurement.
{"formula": "Ni4Si", "space_group": "I4/m", "property": "orbital make-up of the electronic states", "method": {"name": "r²SCAN, with Löwdin's projections of the states", "program": "our DFT code", "known_error": "In our tests on 61 crystals, our DFT code and VASP agreed within 0.05 eV on a centre and 1 point on a share nine times in ten, but another choice of orbitals often changes a share by 10 to 60% of itself, and typically moves a centre by 0.1 eV, or by 0.3 for an early metal's d and 0.7 for a metal's p."}, "notes": ["Our DFT code projects the states on free atoms' orbitals, made orthogonal by Löwdin's method, and our own script averages over energy, so counts and shares are approximate.", "A shell's centre is the mean energy of the middle 80% of its filled states, over all its element's atoms, and its marks are the means around their 10% and 90% points. Its count includes its share of the bonds, so a formally empty shell has one too.", "Energies are from the Fermi level, and states are counted down to −12 eV, or −17 for Si 3p. A shell may have gaps between its marks, so its centre is a mean and needn't be a level. Weight in a distant band can pull a mark far out, and the centre too.", "Densities of states are of both spins, and are converged to about 5%, except beside narrow peaks and in dips. Those at the Fermi level are averaged over about 0.1 eV, so beside a steep edge they take in its tail.", "The rest of the states lies in shells that aren't named, such as most elements' outer s, or in no orbital, as between the atoms. Most metals' empty p shells aren't projected on, so their neighbours' counts and shares take in part of that weight."], "values": {"filled_shells": {"Ni 3d": {"electrons_per_atom": 8.9, "centre_eV": -2.07, "lower_mark_eV": -4.1, "upper_mark_eV": -0.5}, "Si 3p": {"electrons_per_atom": 3.1, "centre_eV": -5.03, "lower_mark_eV": -7.2, "upper_mark_eV": -2.0}}, "states_at_the_fermi_level_per_eV_per_atom": 0.88, "mean_states_per_eV_per_atom_in_ranges_from_the_fermi_level": {"−1.5 to 0 eV": 1.88, "−0.3 to 0 eV": 1.75, "0 to 0.3 eV": 0.65, "0 to 1.5 eV": 0.46}, "shares_at_the_fermi_level_percent": {"Ni 3d": 88, "Si 3p": 6, "the rest": 7}, "states_at_the_fermi_level_per_eV_per_atom_of_its_element": {"Ni 3d": 0.96, "Si 3p": 0.25}}, "structure": {"cell": {"a": 5.425, "c": 3.543}, "sites": [["Ni", "8h", 0.1994, 0.3971, 0], ["Si", "2a", 0, 0, 0]], "relaxed_in": "r²SCAN", "starting_structure": "a calculated one from the Alexandria database"}, "ground_state": {"method": "r²SCAN", "program": "our DFT code", "energy_above_hull_meV_per_atom": 57, "magnetic_order": "none"}, "notes_on_the_results": {"notes": ["Within 1.5 eV of the Fermi level the density of states, per eV and atom and averaged over about 0.1 eV, is highest (2.56) at −0.95 eV. It stays above half of that from −2.88 to −0.08 eV, which reaches beyond those 1.5 eV. Within 1.5 eV of the Fermi level it is lowest (0.30) at the upper end of that range.", "The remaining notes are on the crystal's structure and ground state.", "The crystal's relaxation began in space group C2/m with 5 atoms in the primitive cell, and ended within 0.03 Å of the higher symmetry of space group I4/m."]}, "run_times": {"this_property": ["Our DFT code, r²SCAN single point with density of states (5 atoms, 12×12×12 k-mesh, 22×22×22 k-mesh for the density of states): 19 s on 16 vCPUs (AMD EPYC)."]}}